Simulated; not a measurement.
{"formula": "LaY6Sc", "space_group": "P4/mmm", "property": "Bader charges", "method": {"name": "r²SCAN, with Bader's analysis of the density", "program": "our DFT code", "known_error": "In our tests on over 100 crystals, our DFT code's and VASP's mean charges of an element differed by 0.01 e in the median, and by about 0.3 e at most, in perchlorates, where our DFT code's match a calculation with all the electrons."}, "notes": ["Sites are numbered by element in the order of the structure's list, and are given only where an element's atoms differ by 0.05 e or more.", "A Bader charge is not an oxidation state: in a salt it's usually smaller, and in an alloy it also counts how the atoms share the space.", "Our own script averages the atoms' charges, and gives any maximum of the density on a bond between two like atoms of a non-metal or metalloid to those atoms.", "Electrons between the atoms, as in an electride, count as an atom's unless the density has a maximum there.", "The remaining notes are on the crystal's structure and ground state.", "r²SCAN can give a metal moments that are too large, or that the real one lacks, and can choose the wrong order."], "structure": {"cell": {"a": 5.229, "c": 9.687}, "sites": [["La", "1a", 0, 0, 0], ["Y", "1c", 0.5, 0.5, 0], ["Y", "1d", 0.5, 0.5, 0.5], ["Y", "4i", 0, 0.5, 0.2556], ["Sc", "1b", 0, 0, 0.5]], "relaxed_in": "r²SCAN", "starting_structure": "a calculated one from the Alexandria database"}, "values": {"mean_charges_e": {"La": -0.19, "Y": 0.21, "Sc": -0.78}, "charges_of_unlike_sites_e": {"Y1": 0.23, "Y2": 0.03, "Y3": 0.24}, "mean_basin_volumes_Å3": {"La": 37.8, "Y": 31.3, "Sc": 36.9}, "electrons_outside_the_atoms_per_formula_unit": 0.27}, "ground_state": {"method": "r²SCAN", "program": "our DFT code", "energy_above_hull_meV_per_atom": 66, "magnetic_order": "antiferromagnetic"}, "notes_on_the_results": {"notes": ["The density has maxima away from the nuclei, whose 0.27 electrons per formula unit belong to no atom."]}, "run_times": {"this_property": ["Our DFT code, r²SCAN single point with Bader charges, 2 runs (16 atoms, 196 k-points, spin-polarised): 59 s to 1.7 min each on 16 vCPUs (AMD EPYC)."]}}